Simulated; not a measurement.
{"formula": "GeO2", "space_group": "P3_121", "property": "point defect", "of": {"defect": "O vacancy"}, "method": {"name": "HSE06 supercell at one k-point, with the atoms relaxed from where r²SCAN left them after a search in PBEsol, and corrected for its size, with r²SCAN's changes of energy in a larger supercell of 162 atoms", "program": "VASP 6.6.1, with our DFT code for the band gap and the permittivities, and pydefect 0.10.1 for the correction", "known_error": "Seven anion vacancies' levels were 0.5 eV from measured ones on average; those tests had no larger supercell and no relaxation in the hybrid."}, "notes": ["Charges from +2 to 0 were calculated, in a supercell of 72 atoms whose images lie 10.0 Å apart. There, at one mean-value k-point, away from Γ, VASP relaxed eight defect structures with PBEsol, and then, with r²SCAN, the best at each charge that the defect held. A relaxation stops, often at its first step in the second functional, once it is predicted to gain under 4 meV more in the first or 8 meV in the second, and that gain is counted. One that runs out of steps may have up to 50 meV left. The size correction (after Kumagai and Oba) uses a static permittivity of 5.9 to 6.0 by axis.", "Only the nearest neighbours are listed, so longer bonds may be left out.", "The remaining notes are on the crystal's structure and ground state.", "A real form can lie above another if it is made at high pressure or temperature. DFT can also misrank two forms, as r²SCAN puts rutile above anatase, and hcp Co above bcc.", "The gap in r²SCAN is typically 20 to 30% too narrow, by our tests."], "caution": "Some of these results are doubtful; see the notes after them.", "structure": {"cell": {"a": 4.988, "c": 5.676}, "sites": [["Ge", "3a", 0.4511, 0, "1/3"], ["O", "6c", 0.093, 0.6969, 0.4233]], "relaxed_in": "r²SCAN", "starting_structure": "a measured one from the Crystallography Open Database"}, "values": {"host_band_gap_eV": 5.59, "stable_charges": [2, 0], "further_charges_may_be_stable": true, "transition_levels": [{"charges": "+2/0", "above_valence_band_eV": 2.55, "below_conduction_band_eV": 3.04}]}, "ground_state": {"method": "r²SCAN", "program": "our DFT code", "energy_above_hull_meV_per_atom": 58, "magnetic_order": "none"}, "notes_on_the_results": {"notes": ["VASP then relaxed the perfect cell and three of the defect's structures in HSE06, on the same lattice. The perfect cell's atoms moved by up to 0.02 Å, which gained 0.11 eV, and the defect's structures were given the same moves beforehand. The valence-band top is the perfect cell's highest level, moved by r²SCAN's step from its k-point to the true top. The gap of 5.59 eV is HSE06's by our DFT code on r²SCAN's structure, plus the 0.13 eV by which relaxing widened it at the cell's k-point.", "With r²SCAN, VASP also relaxed the states that are stable or nearly so in a larger supercell, of 162 atoms whose images lie 14.3 Å apart, and corrected them likewise. That changed their energies by +0.10 eV at +2, −0.01 eV at +1 and −0.01 eV at 0. HSE06 wasn't run in that cell, and its energies at those charges are given the same changes.", "As the Fermi level rises through the gap, the defect's charge goes from +2 to 0. (+2/0) lies 2.55 eV above the valence-band top and 3.04 eV below the conduction-band bottom. It takes more than one electron at once (negative U), and there the charge +1 lies 1.43 eV higher. No negative state was found to be stable in the gap.", "Counting from the valence-band top, the study from r²SCAN's energies, in HSE06's gap of 5.46 eV on r²SCAN's structure, has (+2/0) at 2.47 eV.", "At a charge of +2, one Ge atom nearby moves 1.4 Å away from the site, and then has 4 O at 1.73 to 1.91 Å, while one other Ge atom moves 1.2 Å away from the site. At a charge of 0, its 2 nearest Ge (at first 1.74 Å away) move about 0.3 Å inwards.", "The defect's own relaxation in HSE06 gained 0.04 eV at +2, 0.03 eV at +1 and 0.01 eV at 0.", "No run was made at a negative charge, since the search stops where PBEsol shows no level of the defect's own for more electrons, so such a state isn't ruled out.", "HSE06 often makes so wide a gap too narrow, by a few tenths of an eV or, in the widest, by over 2 eV, so levels may lie further from one edge or both than is given, and one just inside the true gap may be missed.", "The remaining notes are on the crystal's structure and ground state.", "The crystal lies 58 meV per atom above another structure of this formula, one from the Materials Project in space group P4_2/mnm."]}, "run_times": {"this_property": ["Our DFT code, r²SCAN single point (9 atoms, 100 k-points): 4 s on 4 vCPUs (AMD EPYC).", "Our DFT code, HSE06 single point with band energies (9 atoms, 4×4×4 k-mesh, bands at 3 k-points): 20 s on 16 vCPUs (AMD EPYC).", "Our DFT code, r²SCAN single point with band energies (9 atoms, 144 k-points, bands at 4 k-points): 5 s on 4 vCPUs (AMD EPYC).", "Our DFT code, r²SCAN DFPT Γ-point phonons, permittivity and Born charges with their ground state (9 atoms, 100 k-points, 100-point k-mesh for the density and further k-points of its own for the field's response): 9 s on 16 vCPUs (AMD EPYC).", "pydefect, finite-size charge corrections, 10 runs: 2 to 3 s each on 4 vCPUs, summing to 22 s.", "Its runs, timed or not, include those on the perfect crystal, and the semilocal search for the defect's structures."]}}